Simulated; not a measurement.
{"formula": "Sc3ZrCo", "space_group": "C2/m", "property": "relaxed structure and formation energy", "method": {"name": "r²SCAN", "program": "dft", "known_error": "On magnetic metals in our tests, it missed measured formation enthalpies by 0.08 eV per atom and volumes by 2% on average. Its competing phases and elements may have used any of our builds. Put on one zero, their energies agreed within 0.13 meV per atom in nine of ten, but about one magnetic run in fifty ended in another state."}, "notes": ["A learned potential took the relaxation's first steps, and DFT finished it. No distortion of lower symmetry was looked for, except any that an order of spins or orbitals brings, so the crystal may be unstable against one.", "The hull is built from a list of measured and predicted phases of these elements, in the same method. Most of those were relaxed by a learned potential and then loosely by DFT, which in a few left the potential's cell as it was.", "In our tests the cohesive energies of 22 transition metals missed by 0.4 eV per atom on average, and a compound carries its elements' errors in proportion.", "The states at the Fermi level are averaged over about 0.1 eV.", "A label such as Sc1 counts that element's sites, in the structure's order.", "The formation energy is relative to hcp Sc (ferromagnetic in r²SCAN, unlike the real metal; the moments lower that metal by about 40 meV per Sc atom), ω-Zr (lower in r²SCAN than its usual form) and ferromagnetic fcc Co (lower in r²SCAN than its usual form).", "Our list of phases has no other structure of this formula, so none was compared.", "r²SCAN puts the magnetic metals Cr, Fe and Co too low in energy beside many of their compounds, so one that has been made can seem unstable, most of all where that element is among its competing phases. In our tests, the formation energies of CoSb, Co₂P, Zr₂Co, HfCo₂, FeGe, FeSi and Cr₃Si lay about 0.1 to 0.2 eV per atom above measured ones, but those of Pt's alloys with Cr or Fe (CrPt₃, FePt, FePt₃ and Fe₃Pt) lay about as far below.", "r²SCAN can give a metal moments that are too large, or that the real one lacks, and can choose the wrong order."], "structure": {"cell": {"a": 17.247, "b": 3.245, "c": 7.628, "beta": 103.31}, "sites": [["Sc", "4i", 0.0035, 0, 0.1974], ["Sc", "4i", 0.1788, 0, 0.8848], ["Sc", "4i", 0.1952, 0, 0.311], ["Zr", "4i", 0.4084, 0, 0.4517], ["Co", "4i", 0.3987, 0, 0.9414]], "relaxed_in": "r²SCAN", "before_relaxation": {"source": "a calculated one from the Alexandria database", "space_group": "C2/m", "cell": {"a": 17.035, "b": 3.263, "c": 7.516, "beta": 102.71}, "sites": [["Sc", "4i", 0.0054, 0, 0.2004], ["Sc", "4i", 0.1782, 0, 0.8881], ["Sc", "4i", 0.1949, 0, 0.3115], ["Zr", "4i", 0.4077, 0, 0.4505], ["Co", "4i", 0.3985, 0, 0.9398]]}}, "values": {"formation_energy_eV_per_atom": -0.079, "energy_above_hull_meV_per_atom": 61, "cohesive_energy_eV_per_atom": 4.58, "band_gap_eV": 0.0, "states_at_fermi_level_per_eV_per_atom": 0.95, "unenhanced_sommerfeld_coefficient_mJ_per_K2_per_mol_of_atoms": 2.24, "density_g_per_cm3": 4.56, "volume_Å3_per_atom": 20.77, "magnetic_order": "ferrimagnetic", "kind_of_order_is_decided_in_this_method": true, "net_moment_μB_per_formula_unit": 0.12, "dimensions_of_bonding": 3, "is_polar": false, "nearest_neighbours_Å": {"Sc–Co": 2.64, "Zr–Zr": 3.08}, "neighbours": {"Sc1": "4 Co (2 at 2.73 and 2 at 2.84 Å), 5 Sc at 2.99 to 3.24 Å and 4 Zr (2 at 3.20 and 2 at 3.25 Å)", "Sc2": "2 Co at 2.64 Å (76° apart), 8 Sc at 3.06 to 3.33 Å and 2 Zr at 3.11 Å", "Sc3": "2 Co at 2.74 Å (73° apart), 8 Sc at 3.20 to 3.47 Å and 3 Zr (2 at 3.25 and 1 at 3.59 Å)", "Zr": "3 Zr (1 at 3.08 and 2 at 3.24 Å) and 9 Sc at 3.11 to 3.59 Å", "Co": "8 Sc at 2.64 to 2.84 Å"}, "shortest_distances_of_other_pairs_Å": {"Co–Co": 3.24, "Zr–Co": 3.78}, "lowest_mixture_of_other_formulas": [{"formula": "Sc", "share_of_atoms": 0.487}, {"formula": "ScZrCo2", "space_group": "Fm-3m", "share_of_atoms": 0.4, "formation_energy_eV_per_atom": -0.344, "structure_is_from": "the Materials Project"}, {"formula": "ScZr8", "space_group": "P6/mmm", "share_of_atoms": 0.113, "formation_energy_eV_per_atom": -0.02, "structure_is_by_analogy": true}], "energy_above_that_mixture_meV_per_atom": 61}, "run_times": {"relaxation_and_ground_state": ["The learned potential PET-OMat, first guess at the structure, which DFT may not use (10 atoms): 12 s on 4 vCPUs (AMD EPYC).", "r²SCAN single point, 2 runs (10 atoms): 18 s (225 k-points, light settings) and 24 s (60 k-points, spin-polarised) on 4 vCPUs (AMD EPYC).", "r²SCAN single point, 22 runs (spin-polarised): from 18 s (10 atoms, 225 k-points, light settings) to 6.6 min (40 atoms, 160 k-points) on 16 vCPUs, summing to 26 min.", "r²SCAN relaxation, 2 runs (spin-polarised, 5 steps): 31 s (10 atoms, 225 k-points) and 54 s (20 atoms, 96 k-points) on 16 vCPUs (AMD EPYC).", "r²SCAN single point with band energies (10 atoms, 640 k-points, bands at 333 k-points, spin-polarised): 86 s on 16 vCPUs (AMD EPYC).", "Together these used 7.8 vCPU-hours."]}}